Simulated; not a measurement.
{"title": "Dissociative adsorption, on bare Ge(100), with buckled dimers (p(2×2)): MoO₂Cl₂ dissociates at its bond to Cl", "sort": "dissociative adsorption", "process": "Steps of this sort occur in chemical vapour and atomic layer deposition. These molecules and this surface are one of many combinations that were calculated for comparison, and need not be a working process.", "equation": "MoO₂Cl₂ → MoO₂Cl* + Cl*", "notation": "A star marks what is bound to the surface.", "surface": "bare Ge(100), with buckled dimers (p(2×2))", "molecules": ["MoO₂Cl₂, dichlorodioxomolybdenum"], "series": [{"series": "on several surfaces: MoO₂Cl₂ dissociates at its bond to Cl", "what_changes": "the surface", "here": "bare Ge(100), with buckled dimers (p(2×2))"}, {"series": "on bare Ge(100), with buckled dimers (p(2×2)): MoO₂Cl₂ loses one Cl after another, the first as it arrives from the gas", "what_changes": "the number of ligands already lost", "here": 0}], "method": {"slab": "The slab was cut from the bulk crystal, with 7 atomic layers and an H-capped back. The lowest 2 layers and their H are held. The cell has r²SCAN+rVV10's own lattice constants. The p(2×2) buckling stands in for the real face's closely related c(4×2). For this record DFT relaxed all but the 32 held atoms of the slab's 72 (Ge₅₆H₁₆), in a periodic cell of 11.31 by 11.31 Å at 90° (1.28 nm²) that is 27.5 Å high.", "dft": "Plane-wave PAW DFT in our DFT code, with a cutoff of 540 eV (around which the plane waves fade out), a 2×2 mesh of k-points shifted from Γ by 0.5 and 0.5 of a step, Gaussian smearing of 0.01 eV and a dipole correction. Each gas is one molecule in a box, at the same cutoff. Structures were converged on r²SCAN+rVV10's own forces, to 0.03 eV/Å unless a doubt says otherwise, by our optimiser, in which a learned potential only chooses the next point. Each energy is then a single point with a search for lower electronic states, magnetic ones included. The values in HSE06-D3(BJ), rev-vdW-DF2 and RPBE are such single points on r²SCAN+rVV10's structures, and not those methods' own minima or saddles. RPBE has no dispersion term, so can put a state that dispersion binds, as it does a large adsorbed molecule, far too high. The values on a finer k-mesh are single points on the same structures.", "search": "Paths were searched with the potential PET-MAD (PET-MAD-S 1.6, learned from r²SCAN without spin), with D3(BJ) added. From 8 choices of reacting atoms it relaxed 222 poses with the bonds half made, tried to climb from 34 of them to saddles, and drove the bonds from 20 other starts, and found 28 paths, repeats included. The choices were of these sorts: with the molecule's Mo brought to a Ge atom bonded to three Ge, and its Cl to a Ge atom bonded to three Ge, across the bond between those; with the molecule's Mo brought to a Ge atom bonded to three Ge, and its Cl to a Ge atom bonded to three Ge. A second learned potential made 182 further searches for saddles and relaxed 200 poses of the adsorbed gas. 2 of the lowest paths were then tried in DFT. The record gives one that runs downhill from the gas if there is one, and otherwise the lowest, preferring those without side reactions. Each saddle has a negative curvature in DFT, and was followed down on both sides. A lower path, or another reaction altogether, may exist. Any barrier between the gas and the path's start wasn't searched for in DFT.", "zero_point_terms": "They are harmonic, from the vibrations of 11 atoms at and around the reacting bonds, with all the others held. Each is for r²SCAN+rVV10's own states, and needn't suit a method whose value is between others. "}, "known_errors": ["This sort of step missed our check against measurements. Against 2 measured activation energies of water's and methanol's sticking on Si(001), with zero-point terms added, r²SCAN+rVV10 was off by 0.45 eV on average (123% of their mean size), and too low in each. On the same structures the error was 0.27 eV (74%) in HSE06-D3(BJ), 0.33 eV (92%) in rev-vdW-DF2, 0.15 eV (40%) in RPBE. An apparent activation energy of sticking is only a rough measure of the saddle's energy from the gas. No precursor was checked.", "In 97 random steps of this kind, searched with one potential, a second search with twice the tries found a path more than 0.1 eV lower, or one with no barrier, in 16, where barriers averaged 0.9 eV. Three slower ones hadn't ended, and neither search can find a mechanism that wasn't among its routes.", "On our structures, mostly of non-metals, VASP's single points repeated 133 of r²SCAN+rVV10's barriers to 0.008 eV on average (1% of their mean size), and 159 reaction energies to 0.012 eV (1%). A finer k-mesh moved such values by under 0.01 eV on average (under 1%), and by 0.17 eV at most.", "Energies are electronic ones, extrapolated to no smearing, with no zero-point, thermal or entropy terms and no spin–orbit coupling. They hold for this slab and coverage, and the slab's size wasn't varied for this case."], "doubts": ["Some of these results are doubtful; see the notes after them."], "reacting_bonds": {"site_and_mechanism": "with the molecule's Mo brought to a Ge atom bonded to three Ge, and its Cl to a Ge atom bonded to three Ge, across the bond between those", "bonds_to_form": ["Mo73–Ge50", "Cl76–Ge53"], "bonds_to_break": ["Mo73–Cl76"], "bonds_free_to_break_or_stay": ["Ge50–Ge53"]}, "outcome": "One saddle was found on the path.", "values": [{"quantity": "barrier", "definition": "The energy of the saddle less that of the adsorbed complex. The path itself starts 0.08 eV above the latter, and no barrier between those two was calculated.", "eV": {"r²SCAN+rVV10": 0.15, "HSE06-D3(BJ)": 0.24, "rev-vdW-DF2": 0.15, "RPBE": 0.36, "r²SCAN+rVV10 on a finer k-mesh": 0.15}, "agreement": "The slab's 3 methods with dispersion span 0.09 eV, or 60% of r²SCAN+rVV10's value.", "zero_point_term_to_add_eV": {"r²SCAN+rVV10": -0.02}}, {"quantity": "saddle's energy from the gas", "definition": "The energy of the saddle less that of the reactants apart. It's negative where the saddle lies below the gas's level.", "eV": {"r²SCAN+rVV10": -1.38, "HSE06-D3(BJ)": -1.41, "rev-vdW-DF2": -1.07, "RPBE": 0.05, "r²SCAN+rVV10 on a finer k-mesh": -1.37}, "agreement": "The slab's 3 methods with dispersion agree on the sign, and span 0.34 eV, or 25% of r²SCAN+rVV10's value. RPBE, without dispersion, has the opposite sign to r²SCAN+rVV10.", "zero_point_term_to_add_eV": {"r²SCAN+rVV10": 0.0}}, {"quantity": "reverse barrier", "definition": "The energy of the saddle less that of the path's end.", "eV": {"r²SCAN+rVV10": 0.52, "HSE06-D3(BJ)": 0.68, "rev-vdW-DF2": 0.49, "RPBE": 0.75, "r²SCAN+rVV10 on a finer k-mesh": 0.42}, "agreement": "The slab's 3 methods with dispersion span 0.19 eV, or 37% of r²SCAN+rVV10's value.", "zero_point_term_to_add_eV": {"r²SCAN+rVV10": 0.0}}, {"quantity": "adsorption energy", "definition": "The energy of the adsorbed complex less that of the reactants apart. It's negative where the gas binds, before it reacts. Only places near the reacting sites were searched.", "eV": {"r²SCAN+rVV10": -1.53, "HSE06-D3(BJ)": -1.65, "rev-vdW-DF2": -1.22, "RPBE": -0.31, "r²SCAN+rVV10 on a finer k-mesh": -1.52}, "agreement": "The slab's 3 methods with dispersion agree on the sign, and span 0.43 eV, or 28% of r²SCAN+rVV10's value. RPBE, without dispersion, has the same sign as r²SCAN+rVV10.", "zero_point_term_to_add_eV": {"r²SCAN+rVV10": 0.03}}, {"quantity": "reaction energy", "definition": "The energy of the path's end less that of the reactants apart. It's negative where the step releases energy. The product is the minimum in which this path ends, and may not be the lowest.", "eV": {"r²SCAN+rVV10": -1.9, "HSE06-D3(BJ)": -2.08, "rev-vdW-DF2": -1.56, "RPBE": -0.71, "r²SCAN+rVV10 on a finer k-mesh": -1.79}, "agreement": "The slab's 3 methods with dispersion agree on the sign, and span 0.52 eV, or 27% of r²SCAN+rVV10's value. RPBE, without dispersion, has the same sign as r²SCAN+rVV10.", "zero_point_term_to_add_eV": {"r²SCAN+rVV10": 0.01}}, {"quantity": "reaction energy to the lowest product found", "definition": "The same equation's energy, to the lowest product of a separate search over sites and conformers, which a learned potential proposed and DFT relaxed. No path to that product was calculated. This case's series take this value. Its route or site, before it relaxed: with the molecule's Mo brought to a Ge atom bonded to three Ge, and its Cl to a Ge atom bonded to three Ge, across the bond between those. In it Ge50 is bonded to Ge47, Ge53, Mo73 and Ge42; Ge53 is bonded to Cl76, Ge45, Ge46 and Ge50; Mo73 is bonded to O75, O74, Cl77, Ge50 and Ge42; Cl76 is bonded to Ge53.", "eV": {"r²SCAN+rVV10": -2.07, "HSE06-D3(BJ)": -2.31, "rev-vdW-DF2": -1.67, "RPBE": -0.71, "r²SCAN+rVV10 on a finer k-mesh": -2.06}, "agreement": "The slab's 3 methods with dispersion agree on the sign, and span 0.64 eV, or 31% of r²SCAN+rVV10's value. RPBE, without dispersion, has the same sign as r²SCAN+rVV10."}], "rate_constants": {"about": "log₁₀ of rates in s⁻¹ over one saddle at one site, by harmonic transition-state theory. Each takes its method's energies, and r²SCAN+rVV10's quantum vibrations of the atoms that the zero-point terms cover, with those under 50 cm⁻¹ raised to that. The spread is that of the methods with dispersion. It isn't the whole error, since tunnelling, other paths, anharmonic motion and the other atoms' entropy are left out. None is given where a barrier is too low for the theory, or from a molecule that the method binds by under 3kT. They haven't been checked against measurements, and aren't rates of growth or etching.", "tables": [{"of": "From the adsorbed complex over the saddle. The molecule can desorb instead, so this doesn't rank gases by how readily they react. ", "rates": [{"celsius": 100, "log10_per_second": {"r²SCAN+rVV10": 11.0, "HSE06-D3(BJ)": 9.7, "rev-vdW-DF2": 11.0, "RPBE": 8.1}, "spread_in_decades": 1.3}, {"celsius": 200, "log10_per_second": {"r²SCAN+rVV10": 11.4, "HSE06-D3(BJ)": 10.4, "rev-vdW-DF2": 11.4, "RPBE": 9.1}, "spread_in_decades": 1.0}, {"celsius": 300, "log10_per_second": {"r²SCAN+rVV10": 11.6, "HSE06-D3(BJ)": 10.8, "rev-vdW-DF2": 11.6, "RPBE": 9.8}, "spread_in_decades": 0.8}, {"celsius": 400, "log10_per_second": {"r²SCAN+rVV10": 11.8, "HSE06-D3(BJ)": 11.1, "rev-vdW-DF2": 11.8, "RPBE": 10.2}, "spread_in_decades": 0.7}]}, {"of": "Backwards from the path's end over the saddle.", "rates": [{"celsius": 100, "log10_per_second": {"r²SCAN+rVV10": 4.8, "HSE06-D3(BJ)": 2.6, "rev-vdW-DF2": 5.1, "RPBE": 1.6}, "spread_in_decades": 2.5}, {"celsius": 200, "log10_per_second": {"r²SCAN+rVV10": 6.2, "HSE06-D3(BJ)": 4.5, "rev-vdW-DF2": 6.5, "RPBE": 3.7}, "spread_in_decades": 2.0}, {"celsius": 300, "log10_per_second": {"r²SCAN+rVV10": 7.2, "HSE06-D3(BJ)": 5.8, "rev-vdW-DF2": 7.4, "RPBE": 5.1}, "spread_in_decades": 1.6}, {"celsius": 400, "log10_per_second": {"r²SCAN+rVV10": 7.8, "HSE06-D3(BJ)": 6.7, "rev-vdW-DF2": 8.0, "RPBE": 6.1}, "spread_in_decades": 1.3}]}]}, "notes": ["In the potential, 12 of the 28 paths that were found reached the product with no saddle.", "In HSE06-D3(BJ) the total moment of the path's end doesn't fit the number of electrons, since levels are partly filled over the k-points. A state with a gap may lie lower in that method."], "states": {"about": "All of these are r²SCAN+rVV10's, unless a key names another method. An atom's number is its place in the cell, and a bonded neighbour is any atom within about 1.3 times the sum of the covalent radii, which at a saddle can be a mere contact. Energies count from the surface before the step, with any arriving gas far away. An imaginary wavenumber is from DFT's curvature along a direction that the optimiser's model gave, so its size is a lower limit. Bader's charges are left out where their basins were doubtful, and on a slab with covalent bonds between like atoms, where their signs can mislead. Löwdin's are on another scale, and are too positive by the electrons that their orbitals miss, as their mean shows. Atoms' moments are Hirshfeld's. A slab's gap and edges are those of the whole thin slab at its k-points, surface states and underside included, so they aren't the material's own. Those points omit Γ, so they can overstate even the slab's gap, and serve only to compare states. Where a molecule has no bound empty level, its LUMO is a state of its box. The dipole is the whole cell's, and is positive where its positive end is on top.", "in_order": [{"state": "the surface before the step", "is": "a minimum", "lengths_Å": {"Ge50–Ge53": 2.53}, "bonded_neighbours_Å": {"Ge50": "Ge47 2.53, Ge42 2.53, Ge53 2.53", "Ge53": "Ge46 2.44, Ge45 2.44, Ge50 2.53"}, "loewdin_charges_e": {"Ge50": -0.09, "Ge53": 0.2, "mean of all atoms": 0.03}, "gap_eV": {"r²SCAN+rVV10": 0.42, "HSE06-D3(BJ)": 0.76}, "band_edges_from_the_vacuum_eV": {"r²SCAN+rVV10": {"highest_filled": -5.0, "lowest_empty": -4.58}, "HSE06-D3(BJ)": {"highest_filled": -5.1, "lowest_empty": -4.34}}, "dipole_e_Å": -0.15}, {"state": "the arriving gas", "is": "a molecule of MoO₂Cl₂", "lengths_Å": {"Mo73–Cl76": 2.25}, "bonded_neighbours_Å": {"Mo73": "O74 1.68, O75 1.68, Cl77 2.25, Cl76 2.25", "Cl76": "Mo73 2.25"}, "loewdin_charges_e": {"Mo73": 1.56, "Cl76": -0.27, "mean of all atoms": 0.04}, "homo_lumo_gap_eV": {"r²SCAN+rVV10": 4.18, "HSE06-D3(BJ)": 5.28}}, {"state": "the adsorbed complex", "is": "a minimum off the path, the lowest that was found with the gas whole, which may lie at another site", "energy_eV": -1.53, "lengths_Å": {"Mo73–Cl76": 2.29, "O74–Ge55": 1.99, "Mo73–Ge50": 2.75}, "bonded_neighbours_Å": {"Ge50": "Ge47 2.44, Ge53 2.46, Ge42 2.48, Mo73 2.75", "Ge55": "O74 1.99, Ge47 2.45, Ge48 2.52, Ge54 2.57", "Mo73": "O75 1.67, O74 1.78, Cl76 2.29, Cl77 2.53, Ge50 2.75", "O74": "Mo73 1.78, Ge55 1.99", "Cl76": "Mo73 2.29"}, "loewdin_charges_e": {"Ge50": -0.1, "Ge55": 0.36, "Mo73": 1.42, "O74": -0.54, "Cl76": -0.29, "mean of all atoms": 0.03}, "gap_eV": {"r²SCAN+rVV10": 0.65, "HSE06-D3(BJ)": 1.02}, "dipole_e_Å": -0.45, "other_bonds_since_the_reactants": "Ge53–Cl77 and Ge55–O74 formed"}, {"state": "the path's start", "is": "a minimum", "energy_eV": -1.44, "lengths_Å": {"Mo73–Ge50": 2.68, "Cl76–Ge53": 2.99, "Mo73–Cl76": 2.37, "Ge50–Ge53": 2.49}, "other_bonds_since_the_reactants": "Ge49–O75 formed"}, {"state": "the saddle", "is": "a saddle", "energy_eV": -1.38, "lengths_Å": {"Mo73–Ge50": 2.59, "Cl76–Ge53": 2.4, "Mo73–Cl76": 2.72, "Ge50–Ge53": 2.47}, "angles_deg": {"Cl76–Mo73–Ge50": 75, "Ge53–Ge50–Mo73": 99, "Mo73–Cl76–Ge53": 98, "Ge50–Ge53–Cl76": 83}, "imaginary_wavenumber_per_cm": 59, "bonded_neighbours_Å": {"Ge50": "Ge47 2.43, Ge53 2.47, Ge42 2.47, Mo73 2.59", "Ge53": "Cl76 2.40, Ge45 2.46, Ge50 2.47, Ge46 2.51", "Mo73": "O74 1.67, O75 1.84, Cl77 2.29, Cl76 2.72, Ge50 2.59", "Cl76": "Ge53 2.40, Mo73 2.72"}, "loewdin_charges_e": {"Ge50": -0.14, "Ge53": 0.25, "Mo73": 1.38, "Cl76": -0.25, "mean of all atoms": 0.03}, "moments_muB": {"cell": 0.0, "Mo73": -0.36}, "gap_eV": {"r²SCAN+rVV10": 0.05, "HSE06-D3(BJ)": 0.38}, "dipole_e_Å": -0.59, "other_bonds_since_the_reactants": "Ge49–O75 formed"}, {"state": "the path's end", "is": "a minimum", "energy_eV": -1.9, "lengths_Å": {"Mo73–Ge50": 2.55, "Cl76–Ge53": 2.18, "Mo73–Cl76": 4.52, "Ge50–Ge53": 2.51}, "bonded_neighbours_Å": {"Ge50": "Ge42 2.50, Ge47 2.51, Ge53 2.51, Mo73 2.55", "Ge53": "Cl76 2.18, Ge46 2.49, Ge45 2.49, Ge50 2.51", "Mo73": "O74 1.67, O75 1.85, Cl77 2.30, Ge50 2.55", "Cl76": "Ge53 2.18"}, "loewdin_charges_e": {"Ge50": -0.12, "Ge53": 0.31, "Mo73": 1.33, "Cl76": -0.25, "mean of all atoms": 0.03}, "moments_muB": {"cell": -1.0, "Mo73": -0.75}, "gap_eV": {"r²SCAN+rVV10": 0.0, "HSE06-D3(BJ)": 0.0}, "dipole_e_Å": -0.69, "other_bonds_since_the_reactants": "Ge49–O75 formed"}]}, "structures": {"about": "Positions in Å of the reacting groups and the atoms that hold them, with the vacuum along +z. The slab is periodic in its plane, so two bonded atoms may be printed a cell apart. The minima and saddles are r²SCAN+rVV10's.", "the path's start": "Ge42 7.21 7.00 13.86; Ge45 9.73 4.21 13.99; Ge46 12.83 7.26 14.09; Ge47 9.93 9.91 14.02; Ge49 6.39 5.06 15.18; Ge50 9.01 8.00 15.25; Ge53 10.74 6.26 14.85; Mo73 7.48 7.24 17.31; O74 7.55 7.71 18.92; O75 6.31 5.91 16.92; Cl76 9.36 5.82 17.46; Cl77 6.37 9.13 16.53", "the saddle": "Ge42 7.17 6.98 13.85; Ge45 9.70 4.20 13.98; Ge46 12.75 7.24 14.16; Ge47 9.97 9.93 13.95; Ge49 6.49 5.02 15.26; Ge50 8.99 8.06 15.14; Ge53 10.63 6.22 15.04; Mo73 7.65 7.30 17.23; O74 8.11 7.72 18.78; O75 6.61 5.80 16.98; Cl76 9.92 5.81 17.29; Cl77 6.10 8.94 16.80", "the path's end": "Ge42 7.20 6.98 13.85; Ge45 9.71 4.22 14.03; Ge46 12.73 7.24 14.06; Ge47 9.91 9.81 14.08; Ge49 6.39 5.08 15.24; Ge50 8.98 7.87 15.36; Ge53 10.80 6.14 15.18; Mo73 7.30 7.57 17.26; O74 8.21 7.54 18.66; O75 6.35 6.03 16.86; Cl76 11.35 5.55 17.21; Cl77 6.19 9.56 16.96"}, "notes_on_the_results": {"doubts": ["In the path's end the total moment doesn't fit the number of electrons, since levels are partly filled. That is no true spin state of one reacting site."]}, "run_times": ["search for the step's paths with the learned potential PET-MAD and D3(BJ) (77 atoms): 1,069 s on 16 vCPUs (Intel Xeon).", "first guesses at the step's saddles with the learned potential PET-MAD and D3(BJ) (77 atoms): 206 s on 16 vCPUs (Intel Xeon).", "searches for saddles and their ends with a learned potential, and not DFT, 3 runs (77 atoms): 10 to 105 s each on one shared H100.", "relaxations with a learned potential, and not DFT, 2 runs (77 atoms): 10 to 57 s each on one shared H100.", "checks of the proposed structures with the learned potential PET-MAD and D3(BJ), 2 runs (77 atoms): 14 to 277 s each on 8 vCPUs (AMD EPYC, Intel Xeon).", "r²SCAN+rVV10 relaxation in our DFT code, with the learned potential PET-MAD choosing the steps, 11 runs (72 to 77 atoms): 85 to 1,316 s each on 16 vCPUs (AMD EPYC, Intel Xeon).", "r²SCAN+rVV10 single point in our DFT code, with a search for lower electronic states, 16 runs (72 to 77 atoms): 242 to 597 s each on 16 vCPUs (AMD EPYC, Intel Xeon).", "r²SCAN+rVV10 relaxation of a molecule in our DFT code, with the learned potential PET-MAD choosing the steps (5 atoms): 17 s on 8 vCPUs (AMD EPYC).", "r²SCAN+rVV10 single point of a molecule in our DFT code, with a search for lower electronic states, 2 runs (5 atoms): 25 to 40 s each on 8 vCPUs (AMD EPYC, Intel Xeon).", "r²SCAN+rVV10 search for saddles and their ends in our DFT code, with the learned potential PET-MAD choosing the steps, 2 runs (77 atoms): 715 to 11,806 s each on 16 vCPUs (AMD EPYC).", "search for the lowest product with the learned potential PET-MAD and D3(BJ) (77 atoms): 133 s on 16 vCPUs (Intel Xeon).", "rev-vdW-DF2 single point in our DFT code, with a search for lower electronic states, 2 runs (72 to 77 atoms): 150 to 267 s each on 16 vCPUs (AMD EPYC).", "RPBE single point in our DFT code, with a search for lower electronic states, 2 runs (72 to 77 atoms): 169 to 211 s each on 16 vCPUs (AMD EPYC).", "HSE06-D3(BJ) single point in our DFT code, with a search for lower electronic states, 2 runs (72 to 77 atoms): 20 to 29 s each on one H200.", "r²SCAN+rVV10 single point in our DFT code, with a search for lower electronic states, 2 runs (72 to 77 atoms): 244 to 510 s each on 32 vCPUs (AMD EPYC).", "rev-vdW-DF2 single point of a molecule in our DFT code, with a search for lower electronic states (5 atoms): 18 s on 8 vCPUs (AMD EPYC).", "RPBE single point of a molecule in our DFT code, with a search for lower electronic states (5 atoms): 9 s on 8 vCPUs (AMD EPYC).", "HSE06-D3(BJ) single point of a molecule in our DFT code, with a search for lower electronic states (5 atoms): 19 s on 8 vCPUs (AMD EPYC).", "rev-vdW-DF2 single points on 3 structures in our DFT code, with a search for lower electronic states (77 atoms): 878 s on 16 vCPUs (AMD EPYC).", "RPBE single points on 3 structures in our DFT code, with a search for lower electronic states (77 atoms): 770 s on 16 vCPUs (AMD EPYC).", "HSE06-D3(BJ) single points on 3 structures in our DFT code, with a search for lower electronic states (77 atoms): 84 s on one H200.", "r²SCAN+rVV10 single points on 3 structures in our DFT code, with a search for lower electronic states (77 atoms): 1,570 s on 32 vCPUs (Intel Xeon).", "r²SCAN+rVV10 force constants by finite differences in our DFT code, 4 runs (72 to 77 atoms): 775 to 8,338 s each on 16 vCPUs (AMD EPYC).", "r²SCAN+rVV10 force constants by finite differences in our DFT code (5 atoms): 70 s on 8 vCPUs (AMD EPYC)."]}